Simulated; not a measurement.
{"formula": "Ba2PtGa3", "space_group": "Pmm2", "property": "magnetic moments under pressure", "method": {"name": "r²SCAN, from cells of slightly less and more volume with the shape and atoms relaxed, at 0 K", "program": "dft", "known_error": "In our tests of r²SCAN on three strongly magnetic metals, the net moment's fall with pressure was within 12% of the measured one in two of them, but three times too small in YFe₂, and in 29 crystals whose d ln m/d ln V was 1 or more, another meta-GGA found no magnetic order in half, and typically differed by a factor of two in the rest."}, "notes": ["The values leave out spin–orbit coupling."], "caution": "The crystal's structure or ground state is in some doubt; see the notes after the results.", "values": {"log_moment_slope_with_log_volume": 1.6, "hydrostatic_bulk_modulus_GPa": 47.3}, "structure": {"cell": {"a": 4.386, "b": 4.939, "c": 7.665}, "sites": [["Ba", "1a", 0, 0, 0], ["Ba", "1c", 0.5, 0, 0.483], ["Pt", "1b", 0, 0.5, 0.3239], ["Ga", "1b", 0, 0.5, 0.6553], ["Ga", "1d", 0.5, 0.5, 0.1593], ["Ga", "1d", 0.5, 0.5, 0.821]], "relaxed_in": "r²SCAN", "starting_structure": "a calculated one from the Alexandria database"}, "ground_state": {"method": "r²SCAN", "program": "dft", "energy_above_hull_meV_per_atom": 70, "magnetic_order": "antiferromagnetic"}, "notes_on_the_results": {"notes": ["With 2% less and more volume (steps of 0.02 in ln V), and the shape and atoms relaxed, in the same magnetic order, the pressure changes by +0.99 and −0.90 GPa, which is a bulk modulus of 47.3 GPa. Each 1% of volume changes a by 0.31%, b by 0.47% and c by 0.22%.", "The integral of the spin density's size, which is 0.16 μB per atom, changes by −3.35% when squeezed and by +3.06% when stretched, so d ln m/d ln V is 1.60.", "The remaining notes are on the crystal's structure and ground state.", "Only some starts reach its moments, and DFT often gives such a metal moments that the real one lacks, so this one's may not be real."]}, "run_times": {"this_property": ["r²SCAN relaxation in a fixed cell, 6 runs (12 atoms, 288 k-points, spin-polarised): from 32 s (2 steps) to 1.7 min (3 steps) on 16 vCPUs (Intel Xeon), summing to 7.7 min."]}}